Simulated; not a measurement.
{"formula": "AlSiCN", "space_group": "P3m1", "property": "second-order optical susceptibility", "method": {"name": "r²SCAN perturbation theory to third order, for the electrons at low frequency with the ions held", "program": "The DFT code for the response for the crystal's structure, with our own scripts for the figures over directions", "known_error": "In our tests on 17 crystals with gaps over 1.5 eV in r²SCAN, a main entry was typically 15% from the one measured with infrared light and at worst 3 times it, in NaNO₂, and small entries were far rougher."}, "notes": ["The response has local fields but no excitons, and keeps r²SCAN's own gap, which is about 4.2 eV on its k-mesh, though a mesh can miss the band edges.", "d is half of χ⁽²⁾, in Voigt's notation with x along a and z along c. Symmetry, and Kleinman's at low frequency, gives the entries that aren't listed, and all change sign in the inverted crystal.", "A powder's d is Kurtz and Perry's root mean square over orientations, which ignores phase matching. The largest d is a size, without its sign.", "Miller's ratio is the powder's d over the cube of the mean linear susceptibility.", "The remaining notes are on the crystal's structure and ground state.", "The gap in r²SCAN is typically 20 to 30% too narrow, by our tests."], "structure": {"cell": {"a": 3.091, "c": 5.022}, "sites": [["Al", "1a", 0, 0, 0], ["Si", "1b", "1/3", "2/3", 0.4894], ["C", "1a", 0, 0, 0.6011], ["N", "1b", "1/3", "2/3", 0.1293]], "relaxed_in": "r²SCAN", "starting_structure": "a calculated one from the Materials Project"}, "values": {"powder_d_pm_per_V": 3.48, "largest_d_with_pump_and_harmonic_polarised_alike_pm_per_V": 5.15, "light_polarised_for_that_d": "at θ = 68° from z and φ = 30° from x", "d_pm_per_V": {"d22": -3.9, "d31": 2.05, "d33": 1.16}, "refractive_indices_for_light_polarised": {"across c": 2.322, "along c": 2.319}, "miller_ratio_pm_per_V": 0.041}, "ground_state": {"method": "r²SCAN", "program": "dft", "energy_above_hull_meV_per_atom": 38, "magnetic_order": "none"}, "notes_on_the_results": {"notes": ["The structure was relaxed with older ones."]}, "run_times": {"this_property": ["r²SCAN DFPT Raman tensors and χ⁽²⁾ with their ground state (4 atoms, 75 k-points, further k-points of its own for the field's response): 17 s on 16 vCPUs (Intel Xeon)."]}}